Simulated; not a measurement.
{"formula": "C8H20Cl3NPd", "space_group": "Immm", "property": "electric field gradients and quadrupole couplings", "method": {"name": "r²SCAN+rVV10", "program": "dft", "known_error": "In our tests on 74 crystals, 83 quadrupole couplings of various elements lay typically 10% from the measured ones, and within 25% four times in five, though small ones can be far off."}, "notes": ["The gradients are for atoms at rest. Vzz is the tensor's principal value of largest size. A coupling is the size of eQVzz/h, for the isotope's tabulated quadrupole moment Q (Stone, IAEA, INDC(NDS)-0833, 2021). A site's number counts its element's sites in the structure's order.", "Our tests had no ²H, and no ¹⁴N in a molecule. Where water or a CH₃, NH₃ or NH₄ group turns, a measured coupling is an average, and can be far smaller."], "caution": "The crystal's structure or ground state is in some doubt; see the notes after the results.", "structure": {"cell": {"a": 8.648, "b": 12.144, "c": 12.825}, "sites": [["N", "4i", 0, 0, 0.2494], ["H", "8l", 0, 0.2727, 0.3272], ["H", "8m", 0.379, 0, 0.1652], ["H", "16o", 0.1016, 0.0911, 0.3701], ["H", "16o", 0.1021, 0.2227, 0.2178], ["H", "16o", 0.1245, 0.0724, 0.1275], ["H", "16o", 0.184, 0.4271, 0.2241], ["Pd", "4g", 0, 0.3601, 0], ["C", "8l", 0, 0.0997, 0.3206], ["C", "8l", 0, 0.21, 0.2662], ["C", "8m", 0.138, 0, 0.1769], ["C", "8m", 0.2947, 0, 0.2284], ["Cl", "4f", 0.1836, 0.5, 0], ["Cl", "8n", 0.1966, 0.2337, 0]], "relaxed_in": "r²SCAN+rVV10", "starting_structure": "a measured one from the Crystallography Open Database"}, "values": {"sites": {"N": {"Vzz_1e21_V_per_m2": -0.26, "asymmetry": 0.73, "isotope": "14N", "quadrupole_coupling_size_MHz": 0.13, "highest_NQR_line_MHz": 0.121}, "H1": {"Vzz_1e21_V_per_m2": 2.81, "asymmetry": 0.04, "isotope": "2H", "quadrupole_coupling_size_MHz": 0.194, "highest_NQR_line_MHz": 0.147}, "H2": {"Vzz_1e21_V_per_m2": 2.85, "asymmetry": 0.03, "isotope": "2H", "quadrupole_coupling_size_MHz": 0.197, "highest_NQR_line_MHz": 0.15}, "H3": {"Vzz_1e21_V_per_m2": 2.66, "asymmetry": 0.07, "isotope": "2H", "quadrupole_coupling_size_MHz": 0.184, "highest_NQR_line_MHz": 0.141}, "H4": {"Vzz_1e21_V_per_m2": 2.76, "asymmetry": 0.04, "isotope": "2H", "quadrupole_coupling_size_MHz": 0.191, "highest_NQR_line_MHz": 0.145}, "H5": {"Vzz_1e21_V_per_m2": 2.59, "asymmetry": 0.09, "isotope": "2H", "quadrupole_coupling_size_MHz": 0.179, "highest_NQR_line_MHz": 0.138}, "H6": {"Vzz_1e21_V_per_m2": 2.79, "asymmetry": 0.03, "isotope": "2H", "quadrupole_coupling_size_MHz": 0.193, "highest_NQR_line_MHz": 0.146}, "Pd": {"Vzz_1e21_V_per_m2": null}, "C1": {"Vzz_1e21_V_per_m2": 4.04, "asymmetry": 0.19}, "C2": {"Vzz_1e21_V_per_m2": 0.96, "asymmetry": 0.0}, "C3": {"Vzz_1e21_V_per_m2": 4.12, "asymmetry": 0.26}, "C4": {"Vzz_1e21_V_per_m2": 0.75, "asymmetry": 0.11}, "Cl1": {"Vzz_1e21_V_per_m2": -16.1, "asymmetry": 0.27, "Vzz_axis": "along c", "isotope": "35Cl", "quadrupole_coupling_size_MHz": 31.9, "highest_NQR_line_MHz": 16.1}, "Cl2": {"Vzz_1e21_V_per_m2": 20.5, "asymmetry": 0.09, "Vzz_axis": "towards a neighbouring Pd", "isotope": "35Cl", "quadrupole_coupling_size_MHz": 40.5, "highest_NQR_line_MHz": 20.3}}}, "ground_state": {"method": "r²SCAN+rVV10", "program": "dft", "energy_above_hull_meV_per_atom": 73, "magnetic_order": "none"}, "notes_on_the_results": {"notes": ["In 10²¹ V/m², Vzz comes out as −19.0 (asymmetry 0.03) at Pd. That isn't given as a value, since it's what is left of large parts that cancel, on which our codes have disagreed.", "By Löwdin's projections, Cl1's p orbital along the axis of Vzz holds 1.97 electrons, and the two across it 1.70 each on average; Cl2's p orbital along the axis of Vzz holds 1.61 electrons, and the two across it 1.96 each on average. These counts move charge from anions to cations, so they compare only between sites with like neighbours, and to about 0.03 electron. In our tests such counts followed large changes of a gradient, but not always those of about 10%.", "The remaining notes are on the crystal's structure and ground state.", "Its volume ends 6% smaller than in the measured structure from which it began. The calculation leaves out thermal and zero-point expansion.", "In our tests on crystals of molecules, so narrow a gap in r²SCAN+rVV10 was typically 25 to 40% narrower than HSE06's."]}, "run_times": {"this_property": ["r²SCAN+rVV10 single point with electric field gradients (66 atoms, 72 k-points): 26 s on 16 vCPUs (Intel Xeon).", "r²SCAN+rVV10 single point (66 atoms, 72 k-points): 28 s on 16 vCPUs (AMD EPYC).", "Together these used 14 vCPU-minutes."]}}